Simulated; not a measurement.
{"subject": "Diffusion of one C adatom on Ir(110)", "series": ["Adatoms on Ir(110), in which the adatom changes", "C adatoms on metals' fcc (110) faces, in which the substrate's metal changes"], "substrate": "The cell has Ir₈₄ and one adatom, in 10.83 × 11.49 Å at 90°, and is 23.6 Å high. It was cut from the fcc crystal (a = 3.830 Å in PBEsol), with close-packed rows along x, and its lowest 36 atoms are held. The clean slab was relaxed in each semilocal method, also from one random shake, which found nothing lower by over 0.02 eV. No other reconstruction was tried, whatever the real face does.", "method": {"PBEsol": "Plane-wave PAW in the DFT code, with a cutoff of 420 eV (the middle of a smooth one), 3 × 3 k-points centred on Γ, Gaussian smearing of 0.15 eV extrapolated to zero, and a dipole correction. Sites and saddles were run without spin, unless a test of each found a lower magnetic state. Each site and saddle is converged to 0.03 eV/Å on DFT's own forces, and each saddle's DFT curvature along its path is negative or nearly zero, unless a doubt says otherwise. Forces had an SCF tolerance of 1e-6 eV an atom, which is looser than the default. Each energy had the default, and the program's search for lower electronic states. In a magnetic slab that search keeps the order of the slab's moments.", "r²SCAN+rVV10": "Converged in the same way at its own lattice constant (+0.1%), with a cutoff of 570 eV. Its points began at PBEsol's, and it had no search of its own for other sites or paths.", "RPBE": "Converged in the same way at its own lattice constant (+1.5%), with a cutoff of 420 eV. Its points began at PBEsol's, and it had no search of its own for other sites or paths.", "search": "The learned potential PET-MAD-S v1.6.0 and then PET-OMAD-S v1.0.0, corrected to this case's 12 PBEsol points, proposed the structures. From 9 unlike places it found 3 sites and traced 3 paths between sites. Exchange with the surface's atoms isn't covered. Every energy here is DFT's, but which sites a saddle joins, and the stability of each point in other directions, rest on that corrected potential.", "left_out": "The energies have no zero-point or thermal part, and no spin–orbit coupling. The cell is neutral, and the surface has no defects but those named."}, "known_errors": ["Against 87 measured barriers on flat faces, mostly of metals, r²SCAN+rVV10's median error is 26% (0.08 eV), more often too high than too low, which misses our mark of 20%. Between cases that share an adatom or a substrate and differ by over 0.1 eV, it has the right order in 169 of 186 pairs, with a mean error of 47% of the mean difference. The measurements have errors too, and those of different laboratories sometimes differ severalfold. On the 67 that all three have, the median errors are 25% in r²SCAN+rVV10, 26% in PBEsol and 19% in RPBE.", "Against 26 measured adsorption energies of metal atoms, nearly all on metals, r²SCAN+rVV10's median error is 26% (0.53 eV; always guessing the measured median gives 15%), and it binds too strongly in 21. That misses our mark of 10%.", "A harder search from other starts, begun on another potential, was made for 24 random cases of this sort. It changed none of 31 barriers by over 0.03 eV, and 2 more had a value in only one of the searches. Rearranged structures are only met by chance, and it met one over 0.1 eV below the usual search's lowest in 1 of those cases. In one its lowest site was 1.6 eV (20%) higher.", "In 15 random cases on flat metals, two more layers with a finer k-mesh and more vacuum changed barriers by a mean of 0.01 eV (2% of their mean size) and at most 0.03 eV, and adsorption energies by a mean of 0.04 eV (1% or less of their mean size) and at most 0.14 eV. In 1 case the larger cell gave no barrier. In one more the two cells' lowest sites were unlike structures, 2.8 eV apart.", "In 11 random cases on flat metals, a wider cell changed barriers by a mean of 0.01 eV (3% of their mean size) and at most 0.07 eV, and adsorption energies by a mean of 0.04 eV (1% of their mean size) and at most 0.11 eV. In one more the two cells' lowest sites were unlike structures, 1.1 eV apart."], "meanings": "An adsorption energy is from the clean slab and the free atom, and is negative where the atom binds. A barrier for hopping is the highest saddle on the lowest route that was found from the adatom's lowest site to a copy of it, less that site's energy. A structure counts as rearranged, and not as a site, if an atom of the slab has left its place, or if the adatom lies over 2 Å below where it would touch the slab from above (by covalent radii).", "doubts": ["Some of these results are doubtful; see the notes after them."], "energies_eV": {"barrier for hopping, in the easiest direction": {"PBEsol": 0.886, "r²SCAN+rVV10": 0.894, "RPBE": 0.899}, "adsorption energy": {"PBEsol": -8.052, "r²SCAN+rVV10": -7.379, "RPBE": -6.995}}, "agreement_between_methods": ["The barrier for hopping spans 0.013 eV among these 3 methods, or 1% of their mean size.", "The adsorption energy spans 1.057 eV among these 3 methods, or 14% of their mean size.", "They agree on the sign of each energy that more than one of them gives."], "rates_per_second": {"about": "At 25, 100, 250 and 400 °C, for crossing one copy of that saddle from the site that its barrier counts from, by transition-state theory with no tunnelling or recrossing. Every method takes PBEsol's prefactors, which treat the adatom alone, on a held slab, as a quantum harmonic oscillator. The prefactors haven't been checked against measurements, and an error of 0.1 eV in a barrier changes a rate 49-fold at 25 °C and 5.6-fold at 400 °C.", "hopping, in the easiest direction": {"prefactor": "2.0e13, 1.8e13, 1.6e13, 1.6e13 (from vibrations of 10.2, 13.7 and 22.2 THz at the site, and 11.3 and 18.5 THz across the saddle)", "PBEsol": "2.1e-2, 2.0e1, 4.8e4, 3.7e6", "r²SCAN+rVV10": "1.6e-2, 1.5e1, 4.0e4, 3.2e6", "RPBE": "1.3e-2, 1.3e1, 3.6e4, 2.9e6", "fastest_over_slowest": "1.7, 1.5, 1.3, 1.3"}}, "routes_in_PBEsol": {"barrier for hopping, in the easiest direction": "Routes of this height span the whole plane. On the corrected potential one of them has 1 move, of 2.7 Å, and advances by (2.7, 0.0) Å."}, "sites_and_saddles_in_PBEsol": {"lowest site": {"place": "a long bridge, in the trough", "nearest_neighbours_A": "1 Ir at 1.94, 1 Ir at 1.95, 2 Ir at 2.09", "height_over_the_clean_slab's_outermost_atom_A": 0.32, "most_displaced_atom_of_the_slab": "Ir, by 0.08 Å", "adatom's_Bader_charge_e": -0.48, "adatom's_Hirshfeld_moment_muB": 0.0, "change_in_the_work_function_eV": 0.06, "atoms_around_the_adatom_A": "C 0.00 0.00 0.00; Ir 0.00 -1.93 -0.26; Ir 0.00 1.93 -0.26; Ir 1.42 0.00 -1.54; Ir -1.42 0.00 -1.54; Ir 2.76 -1.96 -0.31; Ir 2.76 1.96 -0.31; Ir -2.76 -1.96 -0.31; Ir -2.76 1.96 -0.31; Ir 0.00 -1.94 -2.93; Ir 0.00 1.94 -2.93"}, "saddle of the hop": {"energy_over_the_lowest_site_eV": 0.886, "place": "0.4 Å from a hollow of the trough", "nearest_neighbours_A": "1 Ir at 1.97, 1 Ir at 2.01, 1 Ir at 2.25", "height_over_the_clean_slab's_outermost_atom_A": 0.65, "most_displaced_atom_of_the_slab": "Ir, by 0.13 Å", "adatom's_Bader_charge_e": -0.52, "adatom's_Hirshfeld_moment_muB": 0.0, "change_in_the_work_function_eV": 0.11, "adatom's_rough_share_of_the_motion_along_the_path": 0.86, "atoms_around_the_adatom_A": "C 0.00 0.00 0.00; Ir 0.26 0.30 -1.93; Ir -1.12 -1.55 -0.61; Ir 1.55 -1.52 -0.59; Ir -1.06 2.10 -0.59; Ir 1.64 2.20 -0.64; Ir -2.52 0.29 -1.87; Ir 2.99 0.30 -1.86; Ir -1.13 -1.64 -3.27; Ir 0.23 -3.52 -1.80; Ir 1.59 -1.62 -3.25; Ir -1.12 2.19 -3.25"}, "other site 1": {"energy_over_the_lowest_site_eV": 0.263, "place": "a short bridge, on a row", "nearest_neighbours_A": "2 Ir at 1.85", "height_over_the_clean_slab's_outermost_atom_A": 1.27, "most_displaced_atom_of_the_slab": "Ir, by 0.10 Å", "adatom's_Bader_charge_e": -0.36, "adatom's_Hirshfeld_moment_muB": 0.0, "change_in_the_work_function_eV": 0.19, "atoms_around_the_adatom_A": "C 0.00 0.00 0.00; Ir -1.41 0.00 -1.19; Ir 1.41 0.00 -1.19; Ir 0.00 1.95 -2.49; Ir 0.00 -1.95 -2.49; Ir -1.34 0.00 -3.84; Ir 1.34 0.00 -3.84; Ir 2.71 1.93 -2.44; Ir -2.71 1.93 -2.44; Ir 2.71 -1.93 -2.44; Ir -2.71 -1.93 -2.44"}}, "clean_surface": {"work_function_eV": {"PBEsol": 5.07, "r²SCAN+rVV10": 5.05, "RPBE": 4.83}, "top_layer's_d_band_centre_from_the_Fermi_level_eV": {"PBEsol": {"Ir": -2.09}}, "largest_Hirshfeld_moment_of_an_atom_muB": {"PBEsol": 0.0, "r²SCAN+rVV10": 0.41, "RPBE": 0.0}}, "free_atom": {"moment_muB": {"PBEsol": 2.0, "r²SCAN+rVV10": 2.0, "RPBE": 2.0}}, "notes_on_the_results": {"doubts": ["For the lowest site, saddle of the hop, other site 1 and clean slab, the program warned in r²SCAN+rVV10 that it couldn't confirm the electronic state as the lowest.", "The clean slab is magnetic in r²SCAN+rVV10 (up to 0.41 μB on an atom), but not in PBEsol and RPBE. That magnetism may be an error of the functional, which its values then carry."]}, "run_times": ["r²SCAN+rVV10 relaxation of a bulk metal in the DFT code (1 atoms): 12 s on 8 vCPUs (AMD EPYC).", "r²SCAN+rVV10 relaxation of a clean slab (84 atoms): 2,723 s on 16 vCPUs (AMD EPYC).", "PBEsol relaxation of a bulk metal in the DFT code (1 atoms): 8 s on 8 vCPUs (AMD EPYC).", "PBEsol relaxation of a clean slab, 2 runs (84 atoms): 101 to 340 s each on 16 vCPUs (AMD EPYC).", "search for sites and paths on the learned potential PET-MAD-S v1.6.0 (85 atoms): 208 s on 8 vCPUs (AMD EPYC).", "PBEsol single points that steer the search in the DFT code, 2 runs (85 atoms): 9 to 18 s each on one H100.", "search for sites and paths on the learned potential PET-OMAD-S v1.0.0, corrected to the DFT points so far, 2 runs (85 atoms): 144 to 211 s each on 8 vCPUs (AMD EPYC, Intel Xeon).", "PBEsol points that settle a minimum, and its search for lower states, in the DFT code, 2 runs (85 atoms): 36 to 40 s each on one H100.", "PBEsol points that settle a saddle, and its search for lower states, in the DFT code (85 atoms): 37 s on one H100.", "PBEsol single point of a clean slab, with the search for lower states, in the DFT code (84 atoms): 331 s on 16 vCPUs (AMD EPYC).", "PBEsol states of a free atom in the DFT code (1 atoms): 39 s on 8 vCPUs (AMD EPYC).", "PBEsol single points for the adatom's vibrations in the DFT code, 2 runs (85 atoms): 23 to 24 s each on one H100.", "r²SCAN+rVV10 single point of a clean slab, with the search for lower states, in the DFT code (84 atoms): 2,561 s on 16 vCPUs (AMD EPYC).", "r²SCAN+rVV10 states of a free atom in the DFT code (1 atoms): 98 s on 8 vCPUs (Intel Xeon).", "r²SCAN+rVV10 points that settle a minimum, and its search for lower states, in the DFT code, 2 runs (85 atoms): 91 to 111 s each on one H100.", "r²SCAN+rVV10 points that settle a saddle, and its search for lower states, in the DFT code (85 atoms): 161 s on one H100.", "RPBE relaxation of a bulk metal in the DFT code (1 atoms): 9 s on 8 vCPUs (AMD EPYC).", "RPBE relaxation of a clean slab, 2 runs (84 atoms): 121 to 388 s each on 16 vCPUs (AMD EPYC).", "RPBE single point of a clean slab, with the search for lower states, in the DFT code (84 atoms): 353 s on 16 vCPUs (AMD EPYC).", "RPBE states of a free atom in the DFT code (1 atoms): 84 s on 8 vCPUs (AMD EPYC 9755).", "RPBE points that settle a minimum, and its search for lower states, in the DFT code, 2 runs (85 atoms): 30 to 33 s each on one H100.", "RPBE points that settle a saddle, and its search for lower states, in the DFT code (85 atoms): 38 s on one H100."]}